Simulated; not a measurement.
{"property": "capture of carriers at a defect's level", "host": "diamond", "formula": "C", "space_group": "Fd-3m", "defect": "Zn on a site of C", "symbol": "Zn_C", "level": "(-1/-2)", "series": ["Capture at the levels of Zn_C in diamond", "Capture at the (-1/-2) level of Zn_C in diamond, alone and with a neighbouring defect", "Capture at the (-1/-2) level of defects on a site of C in diamond", "Capture at the (-1/-2) level of Zn on a group-IV site, in several hosts"], "method": "Every value is calculated by DFT, and not measured, in our plane-wave PAW DFT code. Each is under its method's name: the screened hybrid HSE06; DD-r²SCAN, which is r²SCAN with a share of 1/ε∞ = 0.173 of unscreened exact exchange; the middle-range hybrid HISS; or plain r²SCAN, whose gap is too narrow. The cell has 216 sites, on r²SCAN's lattice, with a shifted 2×2×2 k-mesh and smooth cutoffs centred on 390 eV (HSE06, DD-r²SCAN, HISS and r²SCAN). Each charge's start came from a search of many sites, shapes and spins in r²SCAN and HSE06. HSE06 relaxed those starts. To find two states that a downhill path joins, one charge's structure is then given the other charge and relaxed. Each method relaxed both states at those spins, and followed each along the line through the minima, with closed shells kept unpolarised. Lower electronic states were searched for at both minima's structures, and not at the other points. The points take a looser SCF tolerance than the default, which moved a test's energy by under 0.2 meV. Where the carrier leaves its orbital on the defect, the difference of the two curves is extended as a straight line. Levels have Kumagai and Oba's correction (Phys. Rev. B 89, 195205), and count from that method's own band edges. Cross-sections follow Alkauskas, Yan and Van de Walle (Phys. Rev. B 90, 075202), on each method's anharmonic curves. All take HSE06's electron–phonon coupling with the bands within 26 meV of the edge, uncorrected for the cell's charge, and a point charge's Sommerfeld factor at HSE06's harmonic mean mass. That analysis is by our own code. There is no spin–orbit coupling, dispersion term, vibrational entropy or narrowing of the gap by vibrations.", "lab_check": {"result": "This kind missed most of the marks that were set before it was compared with measurements. Only its levels passed. The figures are HSE06's, mostly for Si, Ge and GaN, and no gate oxide or silicon nitride was checked.", "levels": "Passed in HSE06 and DD-r²SCAN, and missed in the other two. 55 of 57 were found, and missed by 0.13 eV on average (10% of the gap), and by up to 0.67. DD-r²SCAN's missed by 0.13, HISS's by 0.18 and r²SCAN's by 0.28. Differences within a host missed by 0.14 eV, which is 90% of their mean size, though those over 0.2 eV had the right sign in 93% of pairs. The only three in oxides (Ga₂O₃ and ZnO) were all about 0.4 eV too shallow (34 to 71% of their depth). HSE06's gaps of GaN and AlN are 8% too narrow, and the other hybrids' 5 to 16% too wide. Oxides' gaps may be further off.", "relaxation_energies": "Missed. 20 were too large by 0.17 eV on average (53% of the measured mean), as an offset and not a factor, and the other hybrids' were larger still. In GaN about 0.07 eV of that comes from how the measured ones are defined. Changes within a host were good to 28%, and those over 0.1 eV had the right sign in 96% of pairs. Ten phonon energies were 37% too low, largely as they leave out the ions beyond the cell.", "light": "Missed. All 16 energies were too low, by 0.45 eV on average (17%; DD-r²SCAN's missed by 12% and HISS's by 11%) and by up to 1.3 in ZnO, though changes over 0.2 eV within a host all had the right sign. Ten widths in GaN were within 11% on average, but their order was unreliable.", "cross_sections": "Missed badly. 30 of 44 got a value. The 16 that release under three times their relaxation energy were off by a median factor of 10, and by up to 10⁵. The other 14 were off by a median factor of about 6,000, and by up to 10¹⁰ or more, nearly all too low, as were all 7 at attractive centres.", "barriers": "Missed. The cross-sections' own had a value for only 11, which missed by 0.02 eV on average, or as much as their size. Of the 16 classical barriers on the curves, 8 were under 0.1 eV, and the rest were 0.12 to 2.3 eV. So a high barrier or a small cross-section here doesn't show that the real capture is slow."}, "known_error": "A random sample, of 69 levels of 25 defects, was repeated in HSE06 in a cell about twice as large, at one k-point. In gaps over 2 eV the levels moved by 0.3% of the gap on average, the relaxation energies by 1.5% of their mean and the barriers by 5% of theirs. In narrower gaps those were 1.3%, 7% and 27%, the last mostly in a few cases. Cross-sections typically moved under twofold, but at worst by over 10⁵ (in Ge). By the later, fuller set of those repeats, about one in nine distances between the minima, and one in seven Huang–Rhys factors, moved by 10% or more. Searching 26 crossings in all coordinates changed their barriers by about 20% of their mean, and lowered 5 by over 0.1 eV. In a small cell, VASP's HSE06 repeated 172 sums of the two relaxation energies to 0.3% of their mean in the wider gaps, and to 0.5% in the narrower. In one more it ended in another electronic state, and was 55% higher. A barrier that rests on an extended curve is rough. Searching 47 defects again, with three times the random moves, found a state that was over 0.1 eV lower at 5 of their 154 stable charges (3%), all in oxides.", "definitions": "Q is the mass-weighted distance along the straight line from the higher charge's minimum (x = 0) to the lower's (x = 1). A charge's relaxation energy is its energy at the other's structure above its own minimum. Its phonon energy is from the cell's curvature along Q about that minimum, and its Huang–Rhys factor counts the phonons in its relaxation. A barrier on the curves is the least classical energy at which the two states meet, with the carrier at its band's edge. Tunnelling or a crossing off the line can make a real activation energy far lower, and a repulsive centre's field adds to it. Marcus's is (released − λ)²/4λ, for the mean relaxation energy λ, where the two are within twofold. A capture is inverted if it releases more than the final charge's relaxation energy. Light's energies are vertical ones, between the level and that band's edge. They're given where they lie in the gap and both charges keep the carrier on the defect, and don't show that it glows. A width is at half height, for a Gaussian. It takes one vibration along the line for all those in the cell, and so is narrower than they would give wherever soft and stiff ones both take part. A cross-section is for direct capture by many phonons alone, into one final structure, and is the coefficient over √(3kT/m), with the density-of-states mass. It leaves out capture through excited or hydrogen-like states, other vibrations, Auger capture and light, so a real one can be far larger. The carrier is taken to be in its band, though many oxides trap holes by themselves. A host's atom between the sites, with an empty site beside it, has sometimes just swung aside by about 1 Å, with its bonds whole. A small v is a vacancy.", "notes_with_values_in_HSE06_unless_they_name_another_method": ["Some of these results are doubtful; see the notes after them."], "band_gap_eV": {"HSE06": 5.29, "DD-r²SCAN": 5.59, "HISS": 6.02, "r²SCAN": 4.36}, "level_above_valence_band_eV": {"HSE06": 3.0, "DD-r²SCAN": 3.15, "HISS": 3.32, "r²SCAN": 2.59}, "distance_between_the_minima_u½Å": {"HSE06": 0.59, "DD-r²SCAN": 0.59, "HISS": 0.59, "r²SCAN": 0.58}, "longest_move_of_an_atom_Å": {"HSE06": 0.06, "DD-r²SCAN": 0.06, "HISS": 0.06, "r²SCAN": 0.06}, "states": [{"charge": -1, "net_spin_μB": 1, "structure_in_HSE06": "One Zn lies on a 4-fold site of C, with 4 C at 1.78 to 1.85 Å.", "relaxation_energy_eV": {"HSE06": 0.15, "DD-r²SCAN": 0.16, "HISS": 0.17, "r²SCAN": 0.09}, "phonon_energy_meV": {"HSE06": 59, "DD-r²SCAN": 61, "HISS": 63, "r²SCAN": 58}, "Huang_Rhys_factor": {"HSE06": 2.6, "DD-r²SCAN": 2.6, "HISS": 2.7, "r²SCAN": 1.6}}, {"charge": -2, "net_spin_μB": 0, "structure_in_HSE06": "One Zn lies on a 4-fold site of C, with 4 C at 1.79 to 1.80 Å.", "relaxation_energy_eV": {"HSE06": 0.16, "DD-r²SCAN": 0.16, "HISS": 0.18, "r²SCAN": 0.14}, "phonon_energy_meV": {"HSE06": 62, "DD-r²SCAN": 64, "HISS": 67, "r²SCAN": 61}, "Huang_Rhys_factor": {"HSE06": 2.5, "DD-r²SCAN": 2.5, "HISS": 2.7, "r²SCAN": 2.4}}], "electron_capture": {"reaction": "Zn_C(-1) + e⁻ → Zn_C(-2)", "centre": "repulsive", "energy_released_eV": {"HSE06": 2.29, "DD-r²SCAN": 2.44, "HISS": 2.7, "r²SCAN": 1.77}, "barrier_on_the_curves_eV": {"HSE06": "over 2.5", "DD-r²SCAN": "over 2.5", "HISS": "over 2.5", "r²SCAN": "over 2.5"}, "Marcus's_barrier_eV": {"HSE06": "over 2.5", "DD-r²SCAN": "over 2.5", "HISS": "over 2.5", "r²SCAN": "over 2.5"}, "emitted_light_eV": {"HSE06": 2.14, "DD-r²SCAN": 2.27, "HISS": 2.52, "r²SCAN": 1.63}, "its_width_at_0_K_eV": {"HSE06": 0.23, "DD-r²SCAN": 0.24, "HISS": 0.25, "r²SCAN": 0.22}, "absorbed_light_that_frees_the_carrier_eV": {"HSE06": 2.44, "DD-r²SCAN": 2.6, "HISS": 2.87, "r²SCAN": 1.86}, "doubts_on_the_cross_section": "In HSE06 the capture releases over three times its relaxation energy, where one vibration gives far too little, and other routes usually take over. The coupling is that of one of several orbitals of nearly the same energy, so the carrier's own may differ.", "direct_multiphonon_cross_section_at_300_K_cm²": {"HSE06": "under 1e-24", "DD-r²SCAN": "under 1e-24", "HISS": "under 1e-24", "r²SCAN": "under 1e-24"}, "in_HSE06": {"coupling_eV_per_u½Å": 0.02, "coupling_taken_at": "Zn_C(-2)", "Sommerfeld_factor_at_300_K": 0.00065}}, "hole_capture": {"reaction": "Zn_C(-2) + h⁺ → Zn_C(-1)", "centre": "attractive", "energy_released_eV": {"HSE06": 3.0, "DD-r²SCAN": 3.15, "HISS": 3.32, "r²SCAN": 2.59}, "barrier_rests_on_an_extended_curve_in": "HSE06, DD-r²SCAN and HISS", "barrier_on_the_curves_eV": {"HSE06": "over 2.5", "DD-r²SCAN": "over 2.5", "HISS": "over 2.5", "r²SCAN": "not found, as the level stops moving"}, "Marcus's_barrier_eV": {"HSE06": "over 2.5", "DD-r²SCAN": "over 2.5", "HISS": "over 2.5", "r²SCAN": "over 2.5"}, "emitted_light_eV": {"HSE06": 2.85, "DD-r²SCAN": 2.99, "HISS": 3.15, "r²SCAN": 2.5}, "its_width_at_0_K_eV": {"HSE06": 0.22, "DD-r²SCAN": 0.23, "HISS": 0.24}, "absorbed_light_that_frees_the_carrier_eV": {"HSE06": 3.16, "DD-r²SCAN": 3.31, "HISS": 3.5, "r²SCAN": 2.73}, "doubts_on_the_cross_section": "In HSE06 the capture releases over three times its relaxation energy, where one vibration gives far too little, and other routes usually take over. An attractive centre often captures much faster through its hydrogen-like states.", "direct_multiphonon_cross_section_at_300_K_cm²": {"HSE06": "under 1e-24", "DD-r²SCAN": "under 1e-24", "HISS": "under 1e-24"}, "in_HSE06": {"coupling_eV_per_u½Å": 0.027, "coupling_taken_at": "Zn_C(-1)", "Sommerfeld_factor_at_300_K": 32.0}}, "agreement_between_methods": {"the_level_lies": {"in the gap's upper half": "HSE06, DD-r²SCAN, HISS and r²SCAN"}, "the_lower_barrier_on_the_curves_is": {"neither, within 0.05 eV or both too high": "HSE06, DD-r²SCAN and HISS"}, "the_electron's_capture_is": {"inverted": "HSE06, DD-r²SCAN, HISS and r²SCAN"}, "the_hole's_capture_is": {"inverted": "HSE06, DD-r²SCAN, HISS and r²SCAN"}, "range_of_λ_among_the_hybrids_as_percent_of_its_mean": 12}, "atoms_in_HSE06": {"orbital_that_takes_the_carrier": "By Löwdin's projections at x = 0.5 and one k-point, which can make like atoms differ, it has 47% on C4 (mostly p), 9% on Zn1 (mostly d), 6% on C3 (mostly p) and 5% on C1 (mostly p), and 4% on the half of the atoms that is furthest from the defect.", "bonds_and_near_distances_that_change_most_Å_from_-1_to_-2": ["C4–Zn1 1.852 → 1.795", "C3–C5 1.510 → 1.489", "C6–C2 1.510 → 1.489", "C7–C1 1.510 → 1.489", "C10–C8 1.542 → 1.522", "C11–C9 1.542 → 1.522"], "columns": "atom | place at x = 0, in Å from the defect's middle | move to x = 1, in Å | moments at x = 0 and 1, in μB", "nearest_atoms": ["Zn1 | 0.00 0.00 0.00 | -0.03 -0.03 0.03 | 0.17 0.00", "C1 | 0.99 -1.10 -0.99 | 0.01 0.03 -0.01 | 0.04 0.00", "C2 | -1.10 0.99 -0.99 | 0.03 0.01 -0.01 | 0.04 0.00", "C3 | 0.99 0.99 1.10 | 0.01 0.01 -0.03 | 0.04 0.00", "C4 | -1.07 -1.07 1.07 | 0.00 0.00 0.00 | 0.32 0.00", "C5 | 1.77 1.77 0.06 | 0.01 0.01 0.00 | 0.01 0.00", "C6 | -0.06 1.77 -1.77 | 0.00 0.01 -0.01 | 0.01 0.00", "C7 | 1.77 -0.06 -1.77 | 0.01 0.00 -0.01 | 0.01 0.00", "C8 | -1.83 -1.83 0.04 | -0.01 -0.01 0.02 | 0.03 0.00", "C9 | -1.83 -0.04 1.83 | -0.01 -0.02 0.01 | 0.03 0.00", "C10 | -2.73 -2.73 0.92 | -0.01 -0.01 0.00 | 0.03 0.00", "C11 | -2.73 -0.92 2.73 | -0.01 0.00 0.01 | 0.03 0.00"]}, "curves_in_HSE06": {"columns": "x | Q in u½Å | the cell's energy in eV above its own minimum, of Zn_C(-1) | of Zn_C(-2). Brackets mark a point that the curve leaves out, as one charge's electrons are changing their state there or before it, and a dash one that wasn't obtained.", "points": ["-4.40 | -2.61 | 2.593 | 3.988", "-3.19 | -1.89 | 1.391 | 2.474", "-2.05 | -1.22 | 0.590 | 1.357", "-0.97 | -0.57 | 0.135 | 0.585", "0.00 | 0.00 | 0.000 | 0.156", "0.25 | 0.15 | 0.009 | 0.089", "0.50 | 0.30 | 0.038 | 0.040", "0.75 | 0.45 | 0.085 | 0.010", "1.00 | 0.59 | 0.152 | 0.000", "1.93 | 1.15 | (0.229) | 0.147", "2.87 | 1.71 | – | 0.614", "3.79 | 2.25 | – | 1.415", "4.73 | 2.80 | – | 2.617"]}, "host_crystal": {"primitive_cell_Å": ["0.0000 1.7799 -1.7799", "-1.7799 -1.7799 0.0000", "0.0000 1.7799 1.7799"], "supercell_matrix": [[-3, 0, 3], [-3, 0, -3], [-3, -6, -3]], "nearest_image_Å": 10.7, "means_over_directions_in_r²SCAN": {"optical_permittivity": 5.78, "static_permittivity": 5.78}, "masses_of_one_band_and_valley_in_HSE06": {"electron": {"density_of_states": 0.48, "harmonic_mean": 0.37}, "hole": {"density_of_states": 0.61, "harmonic_mean": 0.33}}}, "notes_on_the_results": {"notes_with_values_in_HSE06_unless_they_name_another_method": ["In r²SCAN the level stops moving along the line before it reaches the valence band. An excited state, which an extended curve may follow, or other motions could still take it there, so this doesn't show that holes are captured slowly.", "In r²SCAN the carrier changes its orbital on the defect between the minima. The curves keep to one orbital, so barriers beyond that change are less sure."]}, "run_times": ["HSE06 relaxation and search for lower electronic states in our DFT code, 3 runs (216 atoms): 21 to 28 s each on one H100.", "HSE06 in our DFT code: both charges' relaxations, the points of both curves, and the searches for lower electronic states (216 atoms): 197 s on one H100.", "HSE06 relaxation of the perfect supercell, and band edges in the primitive cell, in our DFT code (216 atoms): 9 s on one H200.", "HSE06 electron–phonon couplings with the band edges in our DFT code (216 atoms): 117 s on one H100.", "DD-r²SCAN in our DFT code: both charges' relaxations, the points of both curves, and the searches for lower electronic states (216 atoms): 191 s on one H100.", "DD-r²SCAN relaxation of the perfect supercell, and band edges in the primitive cell, in our DFT code (216 atoms): 15 s on one H200.", "HISS in our DFT code: both charges' relaxations, the points of both curves, and the searches for lower electronic states (216 atoms): 231 s on one H100.", "HISS relaxation of the perfect supercell, and band edges in the primitive cell, in our DFT code (216 atoms): 27 s on one H200.", "r²SCAN in our DFT code: both charges' relaxations, the points of both curves, and the searches for lower electronic states (216 atoms): 931 s on 32 vCPUs (AMD EPYC 9755).", "r²SCAN relaxation of the perfect supercell, and band edges in the primitive cell, in our DFT code (216 atoms): 27 s on 32 vCPUs (Intel Xeon)."]}